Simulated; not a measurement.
{"formula": "Y6RhPd2", "space_group": "Immm", "property": "orbital make-up of the electronic states", "method": {"name": "r²SCAN, with Löwdin's projections of the states", "program": "our DFT code", "known_error": "In our tests on 61 crystals, our DFT code and VASP agreed within 0.05 eV on a centre and 1 point on a share nine times in ten, but another choice of orbitals often changes a share by 10 to 60% of itself, and typically moves a centre by 0.1 eV, or by 0.3 for an early metal's d and 0.7 for a metal's p."}, "notes": ["Our DFT code projects the states on free atoms' orbitals, made orthogonal by Löwdin's method, and our own script averages over energy, so counts and shares are approximate.", "A shell's centre is the mean energy of the middle 80% of its filled states, over all its element's atoms, and its marks are the means around their 10% and 90% points. Its count includes its share of the bonds, so a formally empty shell has one too.", "Energies are from the Fermi level, and states are counted down to −12 eV, or −17 for Y 4d. A shell may have gaps between its marks, so its centre is a mean and needn't be a level. Weight in a distant band can pull a mark far out, and the centre too.", "Densities of states are of both spins, and are converged to about 5%, except beside narrow peaks and in dips. Those at the Fermi level are averaged over about 0.1 eV, so beside a steep edge they take in its tail.", "The rest of the states lies in shells that aren't named, such as most elements' outer s, or in no orbital, as between the atoms. Most metals' empty p shells aren't projected on, so their neighbours' counts and shares take in part of that weight.", "The d shell of Y is wide enough to take in part of the neighbours' states, so its weight in the filled states and at the Fermi level can be too high."], "structure": {"cell": {"a": 9.638, "b": 9.676, "c": 9.695}, "sites": [["Y", "8l", 0, 0.3318, 0.3], ["Y", "8m", 0.1714, 0, 0.259], ["Y", "8n", 0.1834, 0.2619, 0], ["Rh", "2a", 0, 0, 0], ["Rh", "2d", 0.5, 0, 0.5], ["Pd", "4e", 0.3383, 0, 0], ["Pd", "4h", 0, 0.1319, 0.5]], "relaxed_in": "r²SCAN", "starting_structure": "a calculated one from the Alexandria database"}, "values": {"filled_shells": {"Y 4d": {"electrons_per_atom": 2.0, "centre_eV": -1.59, "lower_mark_eV": -3.8, "upper_mark_eV": -0.2}, "Rh 4d": {"electrons_per_atom": 8.4, "centre_eV": -2.28, "lower_mark_eV": -2.8, "upper_mark_eV": -1.6}, "Pd 4d": {"electrons_per_atom": 9.3, "centre_eV": -3.66, "lower_mark_eV": -4.4, "upper_mark_eV": -2.6}}, "states_at_the_fermi_level_per_eV_per_atom": 0.73, "mean_states_per_eV_per_atom_in_ranges_from_the_fermi_level": {"−1.5 to 0 eV": 0.69, "−0.3 to 0 eV": 0.91, "0 to 0.3 eV": 0.73, "0 to 1.5 eV": 1.04}, "shares_at_the_fermi_level_percent": {"Y 4d": 73, "Pd 4d": 5, "Rh 4d": 4, "the rest": 18}, "states_at_the_fermi_level_per_eV_per_atom_of_its_element": {"Y 4d": 0.8, "Rh 4d": 0.27, "Pd 4d": 0.16}}, "ground_state": {"method": "r²SCAN", "program": "our DFT code", "energy_above_hull_meV_per_atom": 63, "magnetic_order": "none"}, "notes_on_the_results": {"notes": ["Within 1.5 eV of the Fermi level the density of states, per eV and atom and averaged over about 0.1 eV, is highest (1.78) at +1.20 eV. Within 1.5 eV of the Fermi level it is lowest (0.52) at −1.45 eV."]}, "run_times": {"this_property": ["Our DFT code, r²SCAN single point with density of states (18 atoms, 5×5×5 k-mesh, 10×10×10 k-mesh for the density of states): 44 s on 16 vCPUs (AMD EPYC)."]}}